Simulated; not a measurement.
{"formula": "ScZr2N2", "space_group": "Immm", "property": "surface energy and work function", "of": {"face": "(0 0 1)", "terminations": ["Sc, with N at 1.60 Å beneath it as cut", "N, with Zr at 0.17 Å beneath it as cut"]}, "method": {"name": "r²SCAN on a slab", "program": "dft", "known_error": "In our r²SCAN tests, work functions were 0.2 eV too low on average and up to 0.7 (37 faces of 16 crystals), and five elements' mean surface energies within 21% of measurement; compounds' are untested."}, "notes": ["The surface stress is rough: in our test on one face of a metal, it went from 0.8 to 1.9 N/m with the mesh and the thickness.", "The cut breaks 33.7 Sc–Zr (3.12 to 3.31 Å), 13.5 Sc–N (2.29 Å) and 6.7 Zr–Zr (3.54 Å) bonds per nm², for the two new faces together.", "The slab's two sides differ, so its energy and stress are their means, and any pair of numbers is in the order of the terminations.", "The slab is bare and stoichiometric. A learned potential (PET-OMat) chose its cut and starting positions, from which r²SCAN relaxed it, with its middle held. A reconstruction may have been missed, and no other thickness was tried."], "structure": {"cell": {"a": 3.275, "b": 4.529, "c": 9.784}, "sites": [["Sc", "2a", 0, 0, 0], ["Zr", "4i", 0, 0, 0.319], ["N", "4j", 0.5, 0, 0.1635]], "relaxed_in": "r²SCAN", "starting_structure": "a calculated one from the Alexandria database", "slab": {"atoms": 15, "thickness_A": 14.7, "surface_cell": {"a": 3.28, "b": 4.53, "gamma": 90.0}}}, "values": {"mean_surface_energy_J_per_m2": 2.05, "work_function_eV": [2.96, 2.98], "mean_tensile_surface_stress_averaged_over_directions_N_per_m": 0.2, "outer_atoms_move_out_from_slab_middle_A": [{"Sc": -0.13}, {"N": -0.15}]}, "ground_state": {"method": "r²SCAN", "program": "dft", "energy_above_hull_meV_per_atom": 107, "magnetic_order": "none"}, "notes_on_the_results": {"notes": ["Another cut of this face gives 1.92 J/m²."]}, "run_times": {"this_property": ["The learned potential PET-OMat, first guess at the structure, which DFT may not use (5 atoms): 12 s on 4 vCPUs (Intel Xeon).", "The learned potential PET-OMat, screening and relaxations of candidate slabs, 3 runs (at most 112 atoms): from 28 s (1 face) to 94 s (14 faces) on 16 vCPUs, summing to 2.6 min.", "r²SCAN relaxation in a fixed cell (30 atoms, 64 k-points, cell with vacuum, 6 steps): 41 s on 16 vCPUs (AMD EPYC).", "r²SCAN single point, 3 runs: from 30 s (5 atoms, 4,176 k-points) to 2.7 min (30 atoms, 144 k-points, cell with vacuum) on 4 vCPUs, summing to 4.4 min.", "r²SCAN relaxation in a fixed cell, 3 runs (cell with vacuum): from 23 s (15 atoms, 88 k-points, 5 steps) to 39 s (30 atoms, 48 k-points, 7 steps) on 16 vCPUs (AMD EPYC), summing to 92 s.", "r²SCAN single point, 3 runs (cell with vacuum): from 14 s (15 atoms, 204 k-points) to 38 s (30 atoms, 108 k-points) on 16 vCPUs (AMD EPYC), summing to 89 s.", "r²SCAN single point, 2 runs (5 atoms): 64 s (2,720 k-points) and 69 s (2,856 k-points) on 4 vCPUs (AMD EPYC).", "Together these used 2.1 vCPU-hours.", "These runs were for 4 cuts of its faces together."]}}